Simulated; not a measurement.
{"formula": "Cs6RaBr8", "space_group": "R-3", "property": "refractive index and optical absorption", "method": {"name": "r²SCAN+rVV10 by independent particles, moved to HSE06's gap, without excitons, local fields, phonons or spin–orbit coupling", "program": "dft", "known_error": "In our tests on 54 crystals with direct gaps over 1.2 eV, it missed the refractive index measured below the gap by 3% on average, while Abbe numbers were about a quarter too high, and absorption near the edge was often only half the measured."}, "notes": ["The onsets rest on HSE06's gap, which is too narrow in such halides, and leave out excitons, which lower a real edge and so take back part of that error. In our tests on five, that gap lay from 1.5 eV under the measured edge of absorption to 0.3 above it.", "The remaining notes are on the crystal's structure and ground state.", "Nearly all the compounds of Ra from which the hull is built are copies of like elements' compounds, so a missing competing phase is likelier than usual.", "The gap of a halide in r²SCAN+rVV10 is typically 25 to 35% too narrow, by our tests.", "With spin–orbit coupling a gap in r²SCAN+rVV10 is usually too narrow, so it needn't be nearer the real one than the gap without."], "caution": "Some of these results are doubtful; see the notes after them.", "values": {"refractive_index_at_long_wavelengths": 1.66, "electronic_permittivity": 2.75, "refractive_index_at_589_nm": 1.68, "refractive_index_at_589_nm_by_polarisation": {"across c": 1.69, "along c": 1.68}, "birefringence_at_long_wavelengths": 0.001, "birefringence_at_589_nm": 0.001, "abbe_number": 37, "onset_of_direct_absorption_at_1_per_μm_eV": 5.35, "onset_above_band_gap_eV": 0.07, "onset_of_direct_absorption_at_10_per_μm_eV": 6.09, "direct_absorption_at_589_nm_per_μm": 0, "efficiency_of_an_ideal_solar_cell_0.5_μm_thick_by_direct_absorption_percent": 0.0}, "structure": {"cell": {"a": 10.534, "c": 21.158}, "sites": [["Cs", "18f", 0.0137, 0.4049, 0.92], ["Ra", "3a", 0, 0, 0], ["Br", "6c", 0, 0, 0.3407], ["Br", "18f", 0.0074, 0.2613, 0.0859]], "relaxed_in": "r²SCAN+rVV10", "starting_structure": "a guess, made by putting other elements into another crystal's structure, with its cell estimated from like compounds, by learned potentials and a fit to DFT's volumes"}, "ground_state": {"method": "r²SCAN+rVV10", "program": "dft", "energy_above_hull_meV_per_atom": 60, "magnetic_order": "none"}, "notes_on_the_results": {"notes": ["Every transition is moved up by 0.67 eV, which makes the least direct gap 5.30 eV, as in HSE06. The band gap in HSE06 is 5.28 eV, and without phonons nothing is absorbed between the two.", "The transition across r²SCAN+rVV10's least direct gap, at Γ, is allowed: its Kane energy 2|p|²/m is 2.52 eV, as a mean over polarisations (3.8 across c and 0.00 along c). That is summed over the 2 transitions within about 0.03 eV of the lowest.", "Some polarisation reaches 1 per μm at 5.32 eV, and at 5.49 eV all of them do, a spread of 0.17 eV. By axis, it is first reached at 5.32 eV across c and 5.49 eV along c.", "Up to 12 eV, the mean ε₂, smoothed by 0.1 eV, has a peak of 4.1 at 7.9 eV.", "Spin–orbit coupling, which is left out, narrows the least direct gap by 0.17 eV, and may move the onsets by as much."]}, "run_times": {"this_property": ["HSE06 single point with band energies (15 atoms, 9 k-points, bands at 3 k-points): 10 s on 32 vCPUs (AMD EPYC).", "r²SCAN+rVV10 single point with independent-particle optics, 2 runs (15 atoms, 3×3×3 k-mesh): 28 s (1 k-point for the optics, 63 empty bands) and 4.1 min (116 empty bands, k·p interpolation between the k-points) on 4 vCPUs (AMD EPYC).", "Together these used 24 vCPU-minutes."]}}